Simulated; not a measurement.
{"formula": "Bi2S3", "space_group": "Pnma", "property": "the electronic and static permittivities, Born charges and optical vibrations at Γ", "method": {"name": "the dielectric response, starting from the crystal as relaxed in r²SCAN", "program": "our DFT code", "run_in": "r²SCAN", "as_run": ["Our DFT code calculated the response to a field and the vibrations at Γ by perturbation theory in r²SCAN, for the relaxed crystal. The k-mesh may be coarse for the vibrations. It wasn't refined further, since a small error in their forces would change the static permittivity by under 4%."], "by_quantity": ["birefringence: r²SCAN, of the electrons alone, at long wavelengths; in size", "refractive index: r²SCAN, of the electrons alone, at long wavelengths"], "in_general": "Perturbation theory gives the electronic permittivity and, except in most magnets, the Born charges. Where it can't take the ground state's functional, another stands in. Harmonic vibrations give the ions' part. Against measurements, r²SCAN's electronic permittivity was typically 5% off (HSE06's 2%), at worst 31% high or 66% low, and the top frequency 3%. Across 120 crystals, r²SCAN's static permittivity was typically 4% off below 20, and 21% above. Our DFT code gives the electrons' response and force constants. A repeat uses VASP. Our own scripts take slopes where runs give only forces or Berry phases, impose symmetry and sum rules, find the modes, and apply Gonze and Lee's formulas."}, "notes": ["Our DFT code calculated the response to a field and the vibrations at Γ by perturbation theory in r²SCAN, for the relaxed crystal. The k-mesh may be coarse for the vibrations. It wasn't refined further, since a small error in their forces would change the static permittivity by under 4%."], "caution": "Some of these results are doubtful; see the notes after them.", "structure": {"cell": {"a": 11.654, "b": 4.001, "c": 11.179}, "sites": [["Bi", "4c", 0.0194, 0.25, 0.1735], ["Bi", "4c", 0.3444, 0.25, 0.967], ["S", "4c", 0.0476, 0.25, 0.6282], ["S", "4c", 0.2102, 0.25, 0.309], ["S", "4c", 0.3786, 0.25, 0.5564]], "relaxed_in": "r²SCAN", "starting_structure": "a measured one from the Crystallography Open Database"}, "values": {"electronic_permittivity": 10.94, "static_permittivity": 63.7, "refractive_index": 3.307, "birefringence": 0.644, "lowest_optical_vibration_at_Γ_in_cm⁻¹": 13, "highest_vibration_at_Γ_without_the_longitudinal_shift_in_cm⁻¹": 305, "highest_vibration_at_Γ_with_the_longitudinal_shift_in_cm⁻¹": 305}, "notes_on_the_results": {"notes": ["Electronic permittivity ε∞, with the ions held: 8.35 along a, 12.49 along b and 11.97 along c, with a mean of 10.94. Well below the gap and above the vibrations, the mean gives a refractive index of 3.307, and the birefringence is 0.644. Light that passes straight through the layers has indices of 3.460 and 3.534, which differ by 0.074.", "Born charges in e, as means over directions: Bi1 +5.01 (principal values +2.63, +5.51 and +6.91), Bi2 +4.64 (principal values +3.35, +4.10 and +6.45), S1 −3.31 (principal values −4.09, −3.93 and −1.90), S2 −2.94 (principal values −3.59, −3.48 and −1.76), S3 −3.40 (principal values −4.44, −3.90 and −1.86).", "Static permittivity, with the ions free and the cell held: 15.2 along a, 87.7 along b and 88.3 along c, with a mean of 63.7. For a field straight across the layers it is 15.2. Of the 52.8 that the ions add to the mean, 20.4 comes from the vibration at 100 cm⁻¹ (kinetic energy 82% S and 18% Bi), 10.1 from that at 75 cm⁻¹ (72% Bi and 28% S) and 6.08 from that at 114 cm⁻¹ (68% S and 32% Bi). The lowest vibration that adds 0.1 or more is at 28 cm⁻¹ (92% Bi), and adds 0.29. The polar vibrations' mean frequency, weighted by what each adds and taken over inverse squares, is 68 cm⁻¹.", "Optical vibrations at Γ, without the longitudinal shift, run from 13 to 305 cm⁻¹, and number 57. The lowest one's kinetic energy is 85% Bi and 15% S, and the highest one's 90% S and 10% Bi. With the field that a long polar wave brings, the highest frequency in any direction is 305 cm⁻¹.", "The lowest frequency is too near zero to tell whether the crystal would distort, since for such a vibration a real one under 20 cm⁻¹ can't be told from an imaginary one."], "on_the_method": {"caveats": ["The lowest frequency is too near zero to tell whether the crystal would distort, since for such a vibration a real one under 20 cm⁻¹ can't be told from an imaginary one."]}}, "run_times": {"this_calculation": ["Our DFT code, r²SCAN DFPT Γ-point phonons, permittivity and Born charges with their ground state (20 atoms, 32 k-points, 192-point k-mesh for the field's response in a reduced basis): 37 min on 16 vCPUs (Intel Xeon)."]}}